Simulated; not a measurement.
{"formula": "RbMnAs2O7", "space_group": "P-1", "property": "electric field gradients and quadrupole couplings", "method": {"name": "r²SCAN+U (U = 1.7 eV on Mn)", "program": "dft", "known_error": "In our tests on 74 crystals, none a known magnet or with a U, 83 quadrupole couplings lay typically 10% from the measured ones, but small ones can be far off, and in four salts with nearly degenerate d orbitals Fe's Mössbauer splittings were mostly 1.6 to 3 times too large."}, "notes": ["The gradients are for atoms at rest. Vzz is the tensor's principal value of largest size. A coupling is the size of eQVzz/h, for the isotope's tabulated quadrupole moment Q (Stone, IAEA, INDC(NDS)-0833, 2021). A site's number counts its element's sites in the structure's order.", "The gradients are those of the magnetic state, whose order, uneven filling of the orbitals or slight distortion can give a site a gradient or an asymmetry that the structure's symmetry forbids. Where it makes a site's atoms differ, the largest is given. An NQR line leaves out the hyperfine field of that order, which would split it.", "The remaining notes are on the crystal's structure and ground state.", "In our tests on oxides, the gap in r²SCAN with a U missed measured ones by 0.5 eV on average, and was about as often too wide as too narrow.", "r²SCAN+U can choose the wrong magnetic order, or give one to a crystal that really has none."], "caution": "Some of these results are doubtful; see the notes after them.", "structure": {"cell": {"a": 6.286, "b": 6.361, "c": 8.724, "alpha": 96.4, "beta": 102.11, "gamma": 103.28}, "sites": [["Rb", "1a", 0, 0, 0], ["Rb", "1b", 0, 0, 0.5], ["Mn", "2i", 0.3825, 0.6883, 0.2281], ["As", "2i", 0.1695, 0.4739, 0.8079], ["As", "2i", 0.4883, 0.2421, 0.3341], ["O", "2i", 0.0934, 0.6843, 0.2737], ["O", "2i", 0.2272, 0.6277, 0.6558], ["O", "2i", 0.2142, 0.6463, 0.973], ["O", "2i", 0.3218, 0.2864, 0.81], ["O", "2i", 0.3288, 0.3778, 0.2226], ["O", "2i", 0.4297, 0.9976, 0.2188], ["O", "2i", 0.4522, 0.2397, 0.5155]], "relaxed_in": "r²SCAN+U (U = 1.7 eV on Mn)", "starting_structure": "a guess, made by putting other elements into another crystal's structure, and relaxing or resizing it with learned potentials"}, "values": {"sites": {"Rb1": {"Vzz_1e21_V_per_m2": 7.4, "asymmetry": 0.56, "isotope": "87Rb", "quadrupole_coupling_size_MHz": 23.9, "highest_NQR_line_MHz": 12.6}, "Rb2": {"Vzz_1e21_V_per_m2": 7.23, "asymmetry": 0.28, "isotope": "87Rb", "quadrupole_coupling_size_MHz": 23.4, "highest_NQR_line_MHz": 11.8}, "Mn": {"Vzz_1e21_V_per_m2": -3.71, "asymmetry": 0.09, "isotope": "55Mn", "quadrupole_coupling_size_MHz": 29.6, "highest_NQR_line_MHz": 8.87}, "As1": {"Vzz_1e21_V_per_m2": 12.1, "asymmetry": 0.73, "Vzz_axis": "towards a neighbouring O", "isotope": "75As", "quadrupole_coupling_size_MHz": 91.2, "highest_NQR_line_MHz": 49.5}, "As2": {"Vzz_1e21_V_per_m2": 10.8, "asymmetry": 0.64, "Vzz_axis": "towards a neighbouring O", "isotope": "75As", "quadrupole_coupling_size_MHz": 81.5, "highest_NQR_line_MHz": 43.4}, "O1": {"Vzz_1e21_V_per_m2": 13.6, "asymmetry": 0.31, "isotope": "17O", "quadrupole_coupling_size_MHz": 8.4, "highest_NQR_line_MHz": 2.48}, "O2": {"Vzz_1e21_V_per_m2": 13.3, "asymmetry": 0.87, "isotope": "17O", "quadrupole_coupling_size_MHz": 8.23, "highest_NQR_line_MHz": 2.22}, "O3": {"Vzz_1e21_V_per_m2": 14.8, "asymmetry": 0.14, "isotope": "17O", "quadrupole_coupling_size_MHz": 9.15, "highest_NQR_line_MHz": 2.73}, "O4": {"Vzz_1e21_V_per_m2": 13.0, "asymmetry": 0.48, "isotope": "17O", "quadrupole_coupling_size_MHz": 8.06, "highest_NQR_line_MHz": 2.32}, "O5": {"Vzz_1e21_V_per_m2": 12.9, "asymmetry": 0.5, "isotope": "17O", "quadrupole_coupling_size_MHz": 8.0, "highest_NQR_line_MHz": 2.3}, "O6": {"Vzz_1e21_V_per_m2": 14.1, "asymmetry": 0.18, "isotope": "17O", "quadrupole_coupling_size_MHz": 8.72, "highest_NQR_line_MHz": 2.6}, "O7": {"Vzz_1e21_V_per_m2": 14.8, "asymmetry": 0.17, "isotope": "17O", "quadrupole_coupling_size_MHz": 9.15, "highest_NQR_line_MHz": 2.73}}}, "ground_state": {"method": "r²SCAN+U", "program": "dft", "energy_above_hull_meV_per_atom": 0, "magnetic_order": "antiferromagnetic"}, "notes_on_the_results": {"notes": ["By Löwdin's projections, As1's p orbital along the axis of Vzz holds 0.67 electrons, and the two across it 0.66 each on average; As2's p orbital along the axis of Vzz holds 0.67 electrons, and the two across it 0.66 each on average. These counts move charge from anions to cations, so they compare only between sites with like neighbours, and to about 0.03 electron. In our tests an imbalance of under 0.2 electron followed the gradient poorly.", "Where the asymmetry is near 1, Vzz's sign and axis say little.", "The remaining notes are on the crystal's structure and ground state.", "The electrons with a U may settle in several states, and this is the lowest that a search found in this cell."]}, "run_times": {"this_property": ["r²SCAN+U single point with electric field gradients (22 atoms, 120 k-points, spin-polarised): 60 s on 16 vCPUs (AMD EPYC).", "r²SCAN+U single point (22 atoms, 120 k-points, spin-polarised): 77 s on 16 vCPUs (AMD EPYC).", "Together these used 37 vCPU-minutes."]}}